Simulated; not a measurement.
{"step": "SiCl3CH3* → SiCl2CH3* + Cl*", "face": "IrSi(011)", "about": "Part of a network of reactions for the thermal atomic layer deposition of IrSi on itself. The slab was cut from the crystal at rev-vdW-DF2's lattice (a = 5.556, b = 3.295, c = 6.265 Å), and is 7.4 Å thick, with its lowest 50% of atoms held and Si outermost. In rev-vdW-DF2 it had the lowest surface energy, by only 1 to 3%, of 38 endings of 9 low-index faces that aren't polar, each in its smallest cell, at chemical potentials midway between those of the film's equilibria with its two neighbouring solids. In rev-vdW-DF2's tests of this slab with Cl, CO and an adatom, a finer k-mesh than the energies' moved an energy of adsorption by up to 0.03 eV (1.6%), and more held layers by 0.07 eV (4.1%), where the percentages are of those energies' mean size.", "method": "Plane-wave PAW DFT in our DFT code. rev-vdW-DF2 made the structures and vibrations, from starts that learned potentials proposed, and r²SCAN+rVV10, optB88-vdW and RPBE are single points on those structures. optB88-vdW is close kin to rev-vdW-DF2, so their agreement shows little, and RPBE has no dispersion, so it binds large fragments too weakly. A star marks what is adsorbed. Each fragment is alone in its cell on a clean face, where a film that grows is crowded and rough. Energies are electronic, with no zero-point energy unless they say so. The slab is Ir48Si48, with its lowest 48 atoms held, in a cell of 1.57 nm² by 25 Å, with a dipole correction. Its k-mesh is 2×2 shifted for structures and 2×2 shifted for energies, which are extrapolated from a Gaussian smearing of 0.2 eV. Each energy had a search for lower electronic states. rev-vdW-DF2's also tested for a magnet, and the other methods have spin only where it found one. Wavenumbers are with the slab held still, so by the reduced mass the stretch of a bond to one of its atoms is too low, by up to about half where that atom is much the lighter. Reactants and products are each at their lowest found, and apart, from runs that aren't among those timed here. For a metal complex that any cycle doses, a whole silane, H2, O2, O3 and N2O, that is only among the forms in which it lands from the gas. Free molecules and solids were relaxed in rev-vdW-DF2 too, in cells and meshes of their own, and each method has one cutoff for them and the slab. Atoms count as bonded within 1.22 times the sum of their covalent radii plus 0.1 Å, and hollows of different stacking aren't told apart.", "search": "The learned potential PET-MAD began 18 scans and 40 guesses with the bonds half made, and refined the lowest, which it also tried at 24 other places. Another learned potential climbed from 32 copies of the lowest tops. DFT tried 1 of the lowest paths, and a lower one may exist. Moves between sites and conformers are taken to be faster than the step. One calculator jumped between all these structures, which is the likely cause of any warning on its trajectory's energy.", "known_errors": ["Against 15 barriers of small molecules on Ru, Rh, Ir and NiAl, derived from measurements (three are those of functionals that match molecular beams, one of them RPBE), the mean absolute error was 0.41 eV (46% of the mean size) in rev-vdW-DF2, 0.50 (55%) in r²SCAN+rVV10, 0.35 (39%) in optB88-vdW and 0.16 (18%) in RPBE. On average rev-vdW-DF2 put the 7 from the gas 0.56 eV (77%) too low, the 5 splittings on the surface 0.29 eV (31%) too low and the 3 recombinations 0.28 eV (22%) too high. In rev-vdW-DF2, 29 differences between them of over 0.2 eV (0.87 on average) were 58% off, and 86% had the right sign. So rev-vdW-DF2 missed our pass mark (0.2 eV and 25%, with differences under 50% off and 85% right in sign). RPBE met it. Trends between faces are barely tested. No measured case had a halogen, a precursor or a large ligand, or was on Mo or a silicide.", "A random 162 steps were searched again on PET-MAD alone, about three times as hard and from another seed. In rev-vdW-DF2 its top was over 0.1 eV lower (about 14% of a typical barrier) in 24, and that much higher in 11. Only 10 of the lower ones were converged saddles that lead to the products, and those were at most 0.5 eV lower.", "As a test of the program alone, VASP made r²SCAN+rVV10 single points on the same structures for 1099 steps of smaller fragments without spin. Its barriers differed from our DFT code's by a mean 0.004 eV (0.6% of their mean size), and by at most 0.03."], "outcome": "The top is a saddle that was converged on DFT's forces, with a negative curvature along its mode. DFT relaxations from its two sides gave the structures before and after it. Those could stop at 0.05 eV/Å, so either may be a shelf and no true minimum.", "top_above_the_reactants_eV": {"rev-vdW-DF2": 0.77, "r²SCAN+rVV10": 0.71, "optB88-vdW": 0.94, "RPBE": 1.17, "range": "0.46 eV, 51% of their mean size (0.23 eV without RPBE)"}, "top_above_the_free_molecule_eV": {"rev-vdW-DF2": 0.29, "r²SCAN+rVV10": 0.14, "optB88-vdW": 0.36, "RPBE": 1.44, "range": "1.30 eV, 233% of their mean size (0.22 eV without RPBE)", "signs": "agree"}, "reaction_energy_eV": {"rev-vdW-DF2": -1.59, "r²SCAN+rVV10": -1.83, "optB88-vdW": -1.42, "RPBE": -1.2, "range": "0.63 eV, 42% of their mean size (0.41 eV without RPBE)", "signs": "agree"}, "rates": {"about": "By transition-state theory, at kT/h over the highest in free energy of the top and the two sides, with no tunnelling, diffusion or count of equivalent paths. Where two fragments meet, a constant is per site, and is to be multiplied by both coverages. The adsorbate's atoms vibrate harmonically on a rigid slab, with imaginary modes and those under 50 cm⁻¹ raised to that, which understates the entropy of what is loosely bound.", "°C": [200, 300, 400], "forward": {"rev-vdW-DF2_zero_point_change_to_the_top_eV": -0.02, "rev-vdW-DF2_prefactor_over_the_top_at_300_°C_per_s": "6.2e+11", "log10_rate_constant_per_s": {"rev-vdW-DF2": [3.8, 5.2, 6.2], "r²SCAN+rVV10": [4.4, 5.7, 6.6], "optB88-vdW": [2.1, 3.8, 5.0], "RPBE": [-0.4, 1.7, 3.2], "range": [4.8, 4.0, 3.4], "range_without_RPBE": [2.3, 1.9, 1.6]}}, "backward": {"rev-vdW-DF2_zero_point_change_to_the_top_eV": -0.01, "rev-vdW-DF2_prefactor_over_the_top_at_300_°C_per_s": "3.9e+12", "log10_rate_constant_per_s": {"rev-vdW-DF2": [-12.5, -8.1, -5.0], "r²SCAN+rVV10": [-14.4, -9.7, -6.4], "optB88-vdW": [-12.4, -8.1, -5.0], "RPBE": [-12.6, -8.2, -5.1], "range": [2.0, 1.6, 1.4], "range_without_RPBE": [2.0, 1.6, 1.4]}}, "from_the_gas": {"about": "Of an ideal gas that is trapped at every collision, and then either leaves or takes this step, on 15 sites a nm².", "collisions_per_site_and_s_at_10_Pa": [6600.0, 6000.0, 5500.0], "log10_chance_per_collision": {"rev-vdW-DF2": [-7.7, -7.0, -6.5], "r²SCAN+rVV10": [-6.1, -5.7, -5.4], "optB88-vdW": [-8.4, -7.6, -7.0], "RPBE": [-20.0, -17.1, -15.1], "range": [13.9, 11.4, 9.7], "range_without_RPBE": [2.3, 1.9, 1.6]}}}, "in_rev-vdW-DF2": {"apart": {"SiCl3CH3*": "no bond to the slab", "SiCl2CH3*": "Si to 1 Ir; Cl to 1 Si (×2)", "Cl*": "Cl to 1 Si"}, "along_the_path": {"before": {"eV_against_the_top_on_the_structures_mesh": -0.75, "parting_Si5–Cl8_Å": 2.06, "bonded": "no bond to the slab"}, "top": {"eV_against_the_top_on_the_structures_mesh": 0.0, "parting_Si5–Cl8_Å": 2.23, "bonded": "Si to 1 Ir; Cl to 1 Si (×2)"}, "after": {"eV_against_the_top_on_the_structures_mesh": -2.71, "parting_Si5–Cl8_Å": 3.77, "bonded": "Si to 2 Ir; Cl to 1 Si (×2)"}}, "at_the_top": {"bonds_to_the_slab_Å": {"Si5–Ir(s)": [2.98], "Cl6–Si(s)": [2.39], "Cl8–Si(s)": [2.32]}, "own_bonds_Å": {"C1–H2": 1.1, "C1–H3": 1.1, "C1–H4": 1.1, "C1–Si5": 1.87, "Si5–Cl6": 2.19, "Si5–Cl7": 2.14, "Si5–Cl8": 2.23}, "bader_charge_e": -0.3, "bader_charges_e": {"C1": -0.72, "H2": 0.06, "H3": 0.05, "H4": 0.05, "Si5": 2.39, "Cl6": -0.71, "Cl7": -0.72, "Cl8": -0.7}, "work_function_eV": {"clean": 4.95, "with_it": 4.92}, "d_band_centre_of_the_bonded_atoms_when_clean_eV": -2.14, "largest_move_of_a_slab_atom_Å": 0.12, "wavenumbers_cm-1": "92i 42 55 58 63 93 147 160 182 223 229 253 311 391 405 681 776 805 1198 1363 1388 2922 3019 3034", "structure_Å": "C1 0.00 0.00 2.43; H2 -0.41 -0.62 1.63; H3 -0.15 -0.47 3.42; H4 1.07 0.17 2.25; Si5 -0.84 1.67 2.44; Cl6 -3.03 1.61 2.41; Cl7 -0.82 1.98 4.56; Cl8 -0.03 3.75 2.26; Ir(s) -0.70 1.63 -0.53; Si(s) -3.02 1.39 0.03; Si(s) -0.47 3.97 -0.01"}}, "notes": ["SiCl3CH3* is taken as it lands from the gas, with no full bond from its Si to the slab. A form with one may be much lower, and may be the one in which it lands on another face.", "Past the top further bonds part, to give SiClCH3* + 2 Cl*, so the path doesn't end at the equation's products, and any backward rate follows only from detailed balance.", "In RPBE the reactant lies above the free molecule at this structure, so that method's rates here mean little."], "run_times": ["a search for a fragment's poses with the learned potential PET-MAD (104 atoms): 453 s on 16 vCPUs (AMD EPYC).", "a search for a step's saddles with the learned potential PET-MAD (104 atoms): 1,430 s on 16 vCPUs (AMD EPYC).", "rev-vdW-DF2 search for a saddle and its ends in our DFT code, with the learned potential PET-MAD choosing the steps (104 atoms): 965 s on 16 vCPUs (AMD EPYC).", "rev-vdW-DF2 relaxation of a slab in our DFT code (96 atoms): 55 s on 16 vCPUs (AMD EPYC).", "rev-vdW-DF2 single point on a slab in our DFT code, with a search for lower electronic states, 3 runs (96 to 104 atoms): 29 to 314 s each on 16 vCPUs (AMD EPYC).", "r²SCAN+rVV10 single point on a slab in our DFT code, with a search for lower electronic states, 2 runs (96 to 104 atoms): 116 to 333 s each on 16 vCPUs (AMD EPYC, Intel Xeon).", "optB88-vdW single point on a slab in our DFT code, with a search for lower electronic states, 2 runs (96 to 104 atoms): 31 to 56 s each on 16 vCPUs (AMD EPYC).", "RPBE single point on a slab in our DFT code, with a search for lower electronic states, 2 runs (96 to 104 atoms): 21 to 32 s each on 16 vCPUs (AMD EPYC).", "searches for saddles and their ends with a learned potential, and not DFT (104 atoms): 23 s on one shared H100.", "rev-vdW-DF2 force constants of an adsorbate by finite differences in our DFT code, 2 runs (104 atoms): 624 to 803 s each on 16 vCPUs (AMD EPYC, Intel Xeon)."]}